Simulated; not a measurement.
{"formula": "Sr3Zn4Al4", "space_group": "I-43m", "property": "plasma frequency and Fermi velocity", "method": {"name": "r²SCAN", "program": "The DFT code and BoltzTraP2 26.3.1", "known_error": "In our tests on 28 metals, its plasma frequencies missed the measured ones by 13% in the median and were mostly too high, most of all in the magnets Fe and FeSn, at 1.7 and 2.6 times the measured."}, "notes": ["BoltzTraP2 interpolated the bands from 47 irreducible k-points. The sums over the Fermi surface are at 300 K, without spin–orbit coupling. The plasma frequency is Drude's, unscreened. All electrons are taken to have one mean free path λ, which isn't calculated. Correlations that make electrons heavier are left out."], "structure": {"cell": {"a": 7.98}, "sites": [["Sr", "6b", 0, 0.5, 0.5], ["Zn", "8c", 0.1866, 0.1866, 0.1866], ["Al", "8c", 0.3674, 0.3674, 0.3674]], "relaxed_in": "r²SCAN", "starting_structure": "a calculated one from the Alexandria database"}, "values": {"plasma_frequency_eV": 4.03, "rms_fermi_velocity_1e5_m_per_s": 6.25, "resistivity_times_mean_free_path_1e-16_ohm_m2": 19.5}, "ground_state": {"method": "r²SCAN", "program": "dft", "energy_above_hull_meV_per_atom": 64, "magnetic_order": "none"}, "notes_on_the_results": {"notes": ["On their own k-mesh, these sums have 0.37 states per eV and atom at the Fermi level."]}, "run_times": {"this_property": ["r²SCAN single point with band energies, 2 runs (11 atoms, 6×6×6 k-mesh): 15 s (bands at 20 k-points) and 20 s (bands at 47 k-points) on 4 vCPUs (AMD EPYC).", "r²SCAN single point with band energies (11 atoms, 6×6×6 k-mesh, bands at 320 k-points): 26 s on 16 vCPUs (AMD EPYC).", "BoltzTraP2, band interpolation and Boltzmann transport, 2 runs (11 atoms, 5 bands): 6 s (20 irreducible k-points) and 6 s (47 irreducible k-points) on 4 vCPUs (AMD EPYC).", "Together these used 10 vCPU-minutes."]}}